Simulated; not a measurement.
{"formula": "In4As3P", "space_group": "Pmm2", "property": "Seebeck coefficient against doping and temperature", "of": {"carriers": "holes"}, "method": {"name": "Boltzmann equation at a constant relaxation time, on HSE06's bands with spin–orbit coupling, as our own script fitted them to its levels and r²SCAN's", "program": "The DFT code and BoltzTraP2 26.3.1", "known_error": "In our tests on 16 doped crystals with gaps under 1 eV in r²SCAN, it missed 66 measured coefficients by 20 μV/K in the median, and nine in ten by under 70. Our checks add no k-points between the lines that a note describes, so a value can occasionally be off by several times what they show, above all where many bands cross near an edge, as in a supercell."}, "notes": ["Each mass is that of one parabolic band with as many holes and the same conductivity or Seebeck coefficient. Those are of the holes alone, and count the undoped crystal's own among them.", "The values without an axis are for grains of all orientations side by side.", "While one sign of carrier conducts, the coefficient depends on how the relaxation time changes with energy, and not on its length. The second set of values has scattering in proportion to the density of states, which in doped crystals missed measurements by more, nearly always falling short, and sometimes had the wrong sign.", "Doping only moves the Fermi level in the static crystal's bands, which is crude at 10²¹ per cm³. Phonon drag and polarons are left out, and whether the crystal can be so doped or so heated isn't calculated."], "caution": "Some of these results are doubtful; see the notes after them.", "structure": {"cell": {"a": 4.264, "b": 8.531, "c": 6.032}, "sites": [["In", "1a", 0, 0, 0], ["In", "1b", 0, 0.5, 0.0151], ["In", "2h", 0.5, 0.2559, 0.4998], ["As", "1c", 0.5, 0, 0.2544], ["As", "2g", 0, 0.2536, 0.7538], ["P", "1d", 0.5, 0.5, 0.2532]], "relaxed_in": "r²SCAN+rVV10", "starting_structure": "a calculated one from the Materials Project"}, "values": {"net_doping_per_cm3": [1e+18, 1e+19, 1e+20, 1e+21], "seebeck_coefficient_microvolt_per_K": {"300 K": [438, 250, 104, 37], "600 K": [554, 362, 187, 72], "900 K": [286, 427, 246, 103]}, "seebeck_coefficient_with_scattering_by_density_of_states_microvolt_per_K": {"300 K": [342, 170, 54, 19], "600 K": [null, 272, 113, 37], "900 K": [-391, null, 161, 54]}, "seebeck_coefficient_by_axis_microvolt_per_K": {"a": {"300 K": [422, 238, 103, 33], "600 K": [548, 356, 184, 66], "900 K": [317, 423, 242, 97]}, "b": {"300 K": [null, null, 107, 40], "600 K": [561, 369, 189, 76], "900 K": [null, 431, 250, 107]}, "c": {"300 K": [444, 253, 103, 39], "600 K": [555, 363, 187, 75], "900 K": [283, 429, 248, 106]}}, "conductivity_over_relaxation_time_1e18_per_ohm_m_s": {"300 K": [0.063, 0.62, 5.6, 49], "600 K": [0.057, 0.57, 5.4, 48], "900 K": [0.081, 0.54, 5.2, 48]}, "conductivity_over_relaxation_time_by_axis_1e18_per_ohm_m_s": {"a": {"300 K": [0.083, 0.78, 6.6, 56], "600 K": [0.069, 0.68, 6.4, 54], "900 K": [0.092, 0.63, 6.1, 53]}, "b": {"300 K": [null, null, 4.8, 42], "600 K": [0.047, 0.47, 4.6, 42], "900 K": [0.072, 0.46, 4.5, 42]}, "c": {"300 K": [0.06, 0.59, 5.5, 48], "600 K": [0.055, 0.55, 5.2, 48], "900 K": [0.079, 0.52, 5.1, 48]}}, "undoped_seebeck_coefficient_microvolt_per_K": {"300 K": -810, "600 K": -393, "900 K": -251}, "undoped_seebeck_coefficient_with_scattering_by_density_of_states_microvolt_per_K": {"300 K": -983, "600 K": -472, "900 K": -300}, "undoped_seebeck_coefficient_by_axis_microvolt_per_K": {"a": {"300 K": null, "600 K": -368, "900 K": -233}, "b": {"300 K": null, "600 K": null, "900 K": null}, "c": {"300 K": null, "600 K": -396, "900 K": -253}}, "undoped_conductivity_over_relaxation_time_1e18_per_ohm_m_s": {"300 K": null, "600 K": null, "900 K": 0.12}, "undoped_conductivity_over_relaxation_time_by_axis_1e18_per_ohm_m_s": {"a": {"300 K": null, "600 K": 0.0095, "900 K": 0.12}, "b": {"300 K": null, "600 K": null, "900 K": null}, "c": {"300 K": null, "600 K": 0.0091, "900 K": 0.11}}, "undoped_carriers_of_each_sign_per_cm3": {"300 K": 14000000000000.0, "600 K": 1.6e+16, "900 K": 2.4e+17}, "fermi_level_below_the_valence_band_top_eV": {"300 K": [-0.06, 0.01, 0.11, 0.37], "600 K": [-0.18, -0.06, 0.08, 0.36], "900 K": [-0.34, -0.16, 0.04, 0.35]}, "conductivity_mass_in_electron_masses": {"300 K": [0.45, 0.46, 0.5, 0.58], "600 K": [0.5, 0.5, 0.52, 0.58], "900 K": [0.53, 0.53, 0.54, 0.59]}, "seebeck_mass_in_electron_masses": {"300 K": [0.65, 0.68, 0.81, 1.2], "600 K": [0.82, 0.83, 0.92, 1.2], "900 K": [0.96, 0.96, 1.0, 1.2]}, "highest_power_factor_over_relaxation_time_1e10_W_per_m_K2_s": {"300 K": 7.2, "600 K": 25, "900 K": 50}, "doping_at_that_power_factor_per_cm3": {"300 K": 5e+20, "600 K": 6e+20, "900 K": 9e+20}, "seebeck_coefficient_at_that_power_factor_microvolt_per_K": {"300 K": 54, "600 K": 90, "900 K": 108}, "with_a_coefficient_of_at_least_100_microvolt_per_K": {"highest_power_factor_over_relaxation_time_1e10_W_per_m_K2_s": {"300 K": 6.1, "600 K": 25}, "doping_at_that_power_factor_per_cm3": {"300 K": 1e+20, "600 K": 5e+20}, "seebeck_coefficient_at_that_power_factor_microvolt_per_K": {"300 K": 101, "600 K": 100}}, "gap_of_these_bands_eV": 0.59}, "ground_state": {"method": "r²SCAN+rVV10", "program": "dft", "energy_above_hull_meV_per_atom": 2, "magnetic_order": "none"}, "notes_on_the_results": {"notes": ["The bands are r²SCAN's, corrected by a fit to HSE06's own levels at 49 k-points. Near the edges the fit misses a point that is left out of it by about 1 meV, on average.", "The bands have a gap of 0.59 eV, against a gap of 0.28 eV in r²SCAN with spin–orbit coupling. HSE06 was made self-consistent on a thin k-mesh, which can widen a narrow gap by about 0.05 eV.", "Within 0.3 eV of their top, the valence bands have maxima at Γ (one valley) and at Γ (one valley, 0.03 eV lower).", "The sums count the calculated bands' states within 1.2 eV of the band edges, with BoltzTraP2's limit on the Fermi function's argument (fd._FD_XMAX) set to 60. For the second set, our script finds the mean squared velocity at each energy in bins of 0.005 meV, on up to eight randomly shifted k-meshes.", "BoltzTraP2 interpolated the bands from 615 k-points that symmetry leaves distinct, and misses further points near the edges by about 1 meV. The crystal's lattice planes lie up to 8.5 Å apart, so each k-point near a band edge was put on a line of 12 across the zone, at right angles to those planes. As a check, the sums were repeated with lines of half as many, and with a Fourier series that is smoother from one line to the next, each time with other random shifts. That changes the given tables of Seebeck coefficients and conductivities by 4% or less, with a coefficient's size taken as at least 86 μV/K and at most 500. Any that it changes by over 5%, or doesn't give, is null, as is an axis's coefficient wherever its conductivity is. So is any mass or power factor that rests on one, or itself changes by over 10%, or whose best doping isn't settled.", "The undoped crystal's own electrons and holes change the coefficient by 10 μV/K or more up to 10¹⁸ per cm³ at 900 K, and the second set's often at heavier doping and lower temperature too. Those values hang on the gap, and on giving electrons and holes the same relaxation time.", "The undoped values hang on the gap, and the coefficient above all on the assumption that electrons and holes have the same relaxation time. At 300 and 600 K they hold only for a perfect crystal, since a real one's defects can outnumber so few carriers.", "The highest power factor is sought among the dopings of 10¹⁷ to 10²¹ per cm³ that give the coefficient the carriers' own sign, and leave the Fermi level within 0.5 eV of the gap. At 300 and 600 K its coefficient is under 100 μV/K in size, so the carriers' own conduction of heat would leave a poor thermoelectric.", "The remaining notes are on the crystal's structure and ground state.", "In r²SCAN+rVV10, a gap as narrow as this crystal's is often half the real one, or less."]}, "run_times": {"this_property": ["r²SCAN single point, 2 runs (8 atoms): 10 s (54 k-points) and 20 s (180 k-points) on 4 vCPUs (AMD EPYC).", "r²SCAN single point with band energies (8 atoms, 108 k-points, bands at 135 k-points): 10 s on 16 vCPUs (AMD EPYC).", "r²SCAN single point with band energies, 2 runs (8 atoms, 108 k-points): 11 s (bands at 5 k-points) and 14 s (bands at 17 k-points) on 4 vCPUs (AMD EPYC).", "r²SCAN+SOC single point with band energies, 9 runs (8 atoms, 96 k-points): from 14 s (bands at 7 k-points) to 70 s (bands at 125 k-points) on 16 vCPUs, summing to 5.8 min.", "Gaussian-process model of a hybrid's correction to the bands, 3 runs: 2 to 3 s each on 4 vCPUs (AMD EPYC), summing to 7 s.", "HSE06+SOC single point with band energies, 2 runs (8 atoms, 16 k-points, light settings): 2.9 min (bands at 18 k-points) and 3.1 min (bands at 22 k-points) on 16 vCPUs (AMD EPYC).", "BoltzTraP2, band interpolation and Boltzmann transport, 3 runs (8 atoms, 10 bands): from 19 s to 45 s (both of those: 615 irreducible k-points) on 4 vCPUs (AMD EPYC), summing to 93 s.", "BoltzTraP2, band interpolation and search for valleys (8 atoms, 10 bands, 247 irreducible k-points): 18 s on 4 vCPUs (AMD EPYC).", "Together these used 3.4 vCPU-hours."]}}